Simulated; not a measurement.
{"formula": "Rb2KPaSe4", "space_group": "P2/m", "property": "orbital make-up of the electronic states", "method": {"name": "r²SCAN+rVV10, with Löwdin's projections of the states", "program": "our DFT code", "known_error": "In our tests on 61 crystals, our DFT code and VASP agreed within 0.05 eV on a centre and 1 point on a share nine times in ten, but another choice of orbitals often changes a share by 10 to 60% of itself, and typically moves a centre by 0.1 eV, or by 0.3 for an early metal's d and 0.7 for a metal's p."}, "notes": ["Our DFT code projects the states on free atoms' orbitals, made orthogonal by Löwdin's method, and our own script averages over energy, so counts and shares are approximate.", "A shell's centre is the mean energy of the middle 80% of its filled states, over all its element's atoms, and its marks are the means around their 10% and 90% points. Its count includes its share of the bonds, so a formally empty shell has one too.", "Energies are from the valence-band top, and states are counted down to −12 eV, or −17 for Rb 4p, K 3p, Pa 6d and Se 4p. A shell may have gaps between its marks, so its centre is a mean and needn't be a level. Weight in a distant band can pull a mark far out, and the centre too.", "In reality the 5f states of Pa are much changed by spin–orbit coupling and by correlation, which are left out, so their figures are only a rough guide.", "The shares of the highest filled and the lowest empty state are means over any states that are degenerate with them. Those within 0.3 eV can differ, since a flatter band nearby can outweigh that state.", "The rest of the states lies in shells that aren't named, such as most elements' outer s, or in no orbital, as between the atoms. Most metals' empty p shells aren't projected on, so their neighbours' counts and shares take in part of that weight.", "The d shell of Pa is wide enough to take in part of the neighbours' states, so its weight in the filled states can be too high.", "These states are calculated without spin–orbit coupling, which would split Rb 4p and Se 4p.", "The remaining notes are on the crystal's structure and ground state.", "Few compounds of Pa have been made, so a missing competing phase is likelier than usual.", "The gap in r²SCAN+rVV10 is typically 20 to 30% too narrow, by our tests.", "With spin–orbit coupling a gap in r²SCAN+rVV10 is usually too narrow, so it needn't be nearer the real one than the gap without."], "structure": {"cell": {"a": 7.877, "b": 4.364, "c": 8.149, "beta": 107.56}, "sites": [["Rb", "1a", 0, 0, 0], ["Rb", "1e", 0.5, 0.5, 0], ["K", "1f", 0, 0.5, 0.5], ["Pa", "1g", 0.5, 0, 0.5], ["Se", "2m", 0.286, 0, 0.7016], ["Se", "2n", 0.2985, 0.5, 0.3043]], "relaxed_in": "r²SCAN+rVV10", "starting_structure": "a calculated one from the Alexandria database"}, "values": {"filled_shells": {"Rb 4p": {"electrons_per_atom": 6.0, "centre_eV": -10.7, "lower_mark_eV": -11.5, "upper_mark_eV": -9.9}, "K 3p": {"electrons_per_atom": 6.0, "centre_eV": -12.76, "lower_mark_eV": -12.9, "upper_mark_eV": -12.2}, "Pa 6d": {"electrons_per_atom": 2.7, "centre_eV": null, "lower_mark_eV": null, "upper_mark_eV": -1.3}, "Pa 5f": {"electrons_per_atom": 1.7, "centre_eV": -0.98, "lower_mark_eV": -2.2, "upper_mark_eV": -0.5}, "Se 4p": {"electrons_per_atom": 4.7, "centre_eV": -1.42, "lower_mark_eV": -2.6, "upper_mark_eV": -0.4}}, "shares_within_0.3_eV_of_the_valence_band_top_percent": {"Se 4p": 94, "Pa 5f": 3, "the rest": 3}, "shares_within_0.3_eV_of_the_conduction_band_bottom_percent": {"Pa 5f": 95, "Se 4p": 2, "Pa 6d": 2, "the rest": 1}, "shares_of_the_highest_filled_state_percent": {"Se 4p": 97, "the rest": 2}, "shares_of_the_lowest_empty_state_percent": {"Pa 5f": 97, "Se 4p": 1, "the rest": 2}}, "ground_state": {"method": "r²SCAN+rVV10", "program": "our DFT code", "energy_above_hull_meV_per_atom": 27, "magnetic_order": "none"}, "notes_on_the_results": {"notes": ["Part of Pa 6d lies far down, among the s bands, which pull its lower mark down to −11.7 eV, and can pull its centre too, which comes out at −3.44 eV, so neither is given as a value.", "The highest energy at which Rb 4p holds most of the states is −9.64 eV, and the next band begins 6.40 eV above that. The highest energy at which K 3p holds most of the states is −12.64 eV, and the next band begins 0.20 eV above that."]}, "run_times": {"this_property": ["Our DFT code, r²SCAN+rVV10 single point with density of states (8 atoms, 96 k-points, 728-point k-mesh for the density of states): 15 s on 16 vCPUs (AMD EPYC)."]}}